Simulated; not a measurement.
{"formula": "Pd5PtAu6", "space_group": "Immm", "property": "plasma frequency and Fermi velocity", "method": {"name": "r²SCAN", "program": "The DFT code and BoltzTraP2 26.3.1", "known_error": "In our tests on 28 metals, its plasma frequencies missed the measured ones by 13% in the median and were mostly too high, most of all in the magnets Fe and FeSn, at 1.7 and 2.6 times the measured."}, "notes": ["BoltzTraP2 interpolated the bands from 9837 irreducible k-points. The sums over the Fermi surface are at 300 K, without spin–orbit coupling. The plasma frequency is Drude's, unscreened. All electrons are taken to have one mean free path λ, which isn't calculated. Correlations that make electrons heavier are left out."], "values": {"plasma_frequency_eV": 5.91, "rms_fermi_velocity_1e5_m_per_s": 7.0, "resistivity_times_mean_free_path_1e-16_ohm_m2": 11.1, "lowest_plasma_frequency_eV": 5.85, "highest_plasma_frequency_eV": 6.0, "resistivity_times_mean_free_path_along_best_axis_1e-16_ohm_m2": 10.0, "resistivity_times_mean_free_path_along_worst_axis_1e-16_ohm_m2": 12.1}, "structure": {"cell": {"a": 4.01, "b": 8.055, "c": 12.021}, "sites": [["Pd", "2a", 0, 0, 0], ["Pd", "4i", 0, 0, 0.3348], ["Pd", "4j", 0.5, 0, 0.1677], ["Pt", "2d", 0.5, 0, 0.5], ["Au", "4h", 0, 0.2521, 0.5], ["Au", "8l", 0, 0.249, 0.1669]], "relaxed_in": "r²SCAN", "starting_structure": "a calculated one from the Alexandria database"}, "ground_state": {"method": "r²SCAN", "program": "dft", "energy_above_hull_meV_per_atom": 34, "magnetic_order": "none"}, "notes_on_the_results": {"notes": ["The plasma frequency is 6.00 eV along a, 5.88 along b and 5.85 along c, with a root mean square of 5.91. On their own k-mesh, these sums have 0.44 states per eV and atom at the Fermi level.", "The resistivity times λ is 10.0 × 10⁻¹⁶ Ω m² along a, 11.4 along c and 12.1 along b, with a harmonic mean of 11.1."]}, "run_times": {"this_property": ["r²SCAN single point with band energies, 28 runs (12 atoms, 288 k-points): from 12 s (bands at 76 k-points) to 73 s (bands at 757 k-points) on 16 vCPUs (Intel Xeon), summing to 24 min.", "BoltzTraP2, band interpolation and Boltzmann transport, 4 runs (12 atoms): from 15 s (12 bands, 76 irreducible k-points) to 27 s (12 bands, 1,258 irreducible k-points) on 4 vCPUs (Intel Xeon), summing to 87 s.", "BoltzTraP2, band interpolation and Boltzmann transport, 2 runs (12 atoms, 12 bands): 45 s (3,449 irreducible k-points) and 5.7 min (9,837 irreducible k-points) on 32 vCPUs (Intel Xeon).", "Together these used 9.9 vCPU-hours."]}}